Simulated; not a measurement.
{"formula": "Co3FeS4", "space_group": "P-43m", "property": "band gap", "method": {"name": "HSE06, without phonons or spin–orbit coupling", "program": "dft", "known_error": "In our tests on 44 magnetic insulators of 3d metals, HSE06 missed the measured gap, mostly an edge of absorption, by 0.7 eV on average, and was usually too wide."}, "notes": ["The least direct gap is taken within one spin.", "HSE06 can open a false gap in a magnetic chalcogenide, pnictide or intermetallic compound of V, Cr, Fe, Co or Ni that is really a metal, or make a real gap far too wide: in one of our tests three times the measured one.", "The remaining notes are on the crystal's structure and ground state.", "Without a U, r²SCAN can turn an insulating sulfide or selenide with moments into a metal, as r²SCAN did GaV₄S₈ in our tests, though most such metals had no gap in HSE06 either.", "r²SCAN can give a metal moments that are too large, or that the real one lacks, and can choose the wrong order."], "caution": "Some of these results are doubtful; see the notes after them.", "values": {"band_gap_eV": 0.41, "gap_type": "indirect", "valence_top_at": "R", "conduction_bottom_at": "Γ", "least_direct_gap_eV": 0.98, "least_direct_gap_at": "X"}, "structure": {"cell": {"a": 5.256}, "sites": [["Co", "3c", 0, 0.5, 0.5], ["Fe", "1b", 0.5, 0.5, 0.5], ["S", "4e", 0.2546, 0.2546, 0.2546]], "relaxed_in": "r²SCAN", "starting_structure": "a calculated one from the Alexandria database"}, "ground_state": {"method": "r²SCAN", "program": "dft", "energy_above_hull_meV_per_atom": 77, "band_gap_eV": 0.0, "magnetic_order": "ferrimagnetic"}, "notes_on_the_results": {"notes": ["Both edges belong to the minority spin.", "HSE06's state is the lower of two that were found with the d or f orbitals filled differently, by 21 meV per atom."]}, "run_times": {"this_property": ["HSE06 single point with band energies (8 atoms, 5×5×5 k-mesh, bands at 6 k-points, spin-polarised): 3.5 min on 16 vCPUs (AMD EPYC).", "PBEsol+U single point, 4 runs (8 atoms, 3×3×3 k-mesh, spin-polarised): 6 to 22 s each on 4 vCPUs (AMD EPYC), summing to 52 s.", "PBEsol+U search for the lowest filling of the orbitals (8 atoms, 3×3×3 k-mesh, spin-polarised, light settings): 59 s on 4 vCPUs (AMD EPYC).", "PBEsol+U single point (8 atoms, 3×3×3 k-mesh, spin-polarised): 8 s on 4 vCPUs (AMD EPYC).", "HSE06 single point with band energies, 2 runs (8 atoms, 5×5×5 k-mesh, spin-polarised): 77 s (bands at 6 k-points) and 93 s (bands at 13 k-points) on 16 vCPUs (AMD EPYC).", "Together these used 1.8 vCPU-hours."]}}